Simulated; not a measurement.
{"case": "H as an interstitial at the interface of Pd(001) on GaN(0001)", "method": "The results below are calculated by density functional theory, and not measured. Each follows the name of its functional. The learned potential PET-MAD relaxed 259 starting structures. From its lowest, the roomiest holes, forms found in other regions and displacements of the best, r²SCAN in our DFT code (PAW, 500 eV, Gaussian smearing of 0.1 eV) relaxed 27 to 0.02 eV/Å on a shifted 4×2 k-mesh, and gave the listed sites' values on 7×4. The slab has a dipole correction. Its two ends are held, at the distance that PET-MAD's relaxation or else the clean cell gave, unless r²SCAN's stress across it was over 0.3 GPa and so reset that. HSE06, also in our DFT code, ran on the whole cell at r²SCAN's structures. Its value is its difference from r²SCAN on 2×2, added to r²SCAN's. Taking that on 2×2 with another shift instead moves the energies and shifts that are given by up to 0.06 eV. For 4 of HSE06's sites our DFT code warned that a state with a gap or unpaired electrons might lie lower, which wasn't pursued. Band edges are the bulk crystal's in the same functional, placed in the cell by the potential at its atoms. For the lower density, only each region's lowest site, and any undistorted rival of a distorted one, were relaxed again by r²SCAN in a wider cell, with spin where they had it and values on 3×3. The meshes leave a change of under about 0.03 eV between the densities unresolved. A site has spin only where a moment is given. Nothing has spin–orbit coupling.", "check_against_measurements": "Too few measurements were found to check this method on compounds: r²SCAN missed 5 measured shifts of the barrier, all but one by hydrogen at an unknown density, by 0.06 eV (root mean square), against 0.14 eV for guessing no change. At contacts on Si and Ge the same method failed its checks of both segregation energies and shifts. No measurement tested a segregation or partition energy at a contact on a compound, which site is lowest, the barriers themselves, or any value in HSE06 or at the lower density.", "numerical_checks": "In 24 cases at contacts, r²SCAN single points in VASP came within 0.08 eV of our DFT code's for one segregation energy each and any shift, and a finer k-mesh moved those by up to 0.04 eV. A longer search found no lower site for that energy but for a form of Se in Si that only a dense sheet can take. A slab thinner by a fifth moved four dopants' energies at one contact by up to 0.07 eV from the semiconductor's interior and 0.13 eV from the metal's.", "limits": "This is one ordered interface at 0 K, with one dopant atom in each cell. It has no steps, dislocations, vacancies, clusters or second phases, which can dominate a real sample, and nothing tests whether so much of the dopant would dissolve.", "interface": "Calculated figures here are r²SCAN's, unless another method is named. Pd (fcc, space group Fm-3m, with a = 3.91 Å before straining) is laid with its (001) face on GaN(0001), and its [1 1 0] direction along the semiconductor's [−2 1 1 0]. The semiconductor has r²SCAN's own lattice, and the contact is strained to fit it, by +2.5% along that direction and −0.3% across it, with a shear strain of 3.2%. This orientation was picked because it fits a small cell, and needn't be the one in which a real film grows. The GaN ends in a plane of 8 Ga. The next plane has 9 Pd, and the one over it 9 Pd. The bonds from the semiconductor to the contact, up to 1.2 times the sum of the covalent radii, are 21 Ga–Pd of 2.52 to 3.09 Å. The slab has 24 Å of the semiconductor under 15 Å of the contact. The contact's far face is held on the strained crystal's sites, and is bare. The clean slab is calculated without spin, though r²SCAN would give the contact moments of up to 0.4 μB an atom, which the real metal lacks. Hydrogen closes 6 of the 8 bonds of the semiconductor's far face, and lone pairs fill the rest. A thick or doped crystal would screen the semiconductor's polarisation, but this slab doesn't, so an electron's energy falls by 0.035 eV for each Å of depth. The learned potential PET-MAD searched over where the contact begins and how the two lie, with single atoms of Pd added or removed, and r²SCAN relaxed 3 of its lowest structures. The lowest of those was taken. Short anneals with that potential then found no lower arrangement of the same atoms. The search may have missed a lower structure, and kept only abrupt ones, so any mixing or further reaction of the two crystals is left out. The structure wasn't compared with a measured one.", "definitions": "The segregation energy is that of the cell with H on the lowest site found at the interface, less that with it on the lowest found in one side's interior, both as an interstitial. It is negative where the dopant prefers the interface, which reaches from about 2.7 Å under the boundary to 4.0 Å over it. The boundary is the height at which GaN, below, meets Pd. The energies in sites count from that lowest site at the interface. Every cell is neutral and has one dopant, so in an interior too the dopants form a sheet. Its carriers can pass to the other side, 1 to 2 nm away, so that reference isn't a bulk crystal's at a set Fermi level. The shift is the doped cell's barrier for electrons less the clean cell's, from the electrostatic potential at the deep atoms of each side, so that it includes any band bending in the first 1 to 2 nm. The barrier for holes changes by as much the other way. A barrier lies between the Fermi level and a band edge of bulk GaN, and is negative where the Fermi level is in that band. H was also tried in place of Pd, with DFT only where the potential put that near the lowest. Sites that replace different atoms are compared at the chemical potentials that the crystals GaN and Pd set. It wasn't tried in place of Ga or N, where it may lie lower.", "warnings": ["HSE06 had a coarse k-mesh here, on which other contacts' shifts were up to about 0.1 eV off.", "Inside GaN the dopant trades some charge with Pd, which lowers that reference by an amount that depends on its depth and density.", "Some of these results are doubtful; see the notes after them."], "dopant_density_in_1e14_per_cm2": 1.42, "segregation_energy_eV": {"from the interior of GaN": {"r2SCAN": -2.5, "HSE06": -2.64}, "from the interior of Pd": {"r2SCAN": -0.13, "HSE06": -0.09}}, "electron_barrier_shift_eV": {"r2SCAN": -0.02, "HSE06": -0.03}, "lowest_site_at_the_interface": {"relaxed_in": "r2SCAN", "place": "the interface", "sort": "as an interstitial", "height_over_the_boundary_A": 1.2, "neighbours": "4 Pd at 1.84 to 2.01 Å"}, "partition_energy_eV": {"inside Pd less inside GaN": {"r2SCAN": -2.37, "HSE06": -2.55}}, "barriers_eV": {"r2SCAN": {"clean": {"for electrons": 1.34, "for holes": 1.01}, "doped": {"for electrons": 1.32, "for holes": 1.03}}, "HSE06": {"clean": {"for electrons": 1.81, "for holes": 1.38}, "doped": {"for electrons": 1.78, "for holes": 1.41}}}, "at_a_lower_density_in_r2SCAN": {"dopant_density_in_1e14_per_cm2": 0.71, "segregation_energy_eV": {"from the interior of GaN": -2.17, "from the interior of Pd": -0.13}, "electron_barrier_shift_eV": -0.01, "neighbours_at_the_interface": "4 Pd at 1.83 to 2.02 Å"}, "sites": [{"relaxed_in": "r2SCAN", "place": "the interior of GaN", "sort": "as an interstitial", "height_over_the_boundary_A": -12.9, "neighbours": "1 N at 1.01 Å", "largest_move_of_another_atom_A": 0.6, "counts_as_the_interface": false, "energy_eV": {"r2SCAN": 2.52}, "raises_the_upper_ends_levels_against_the_lowers_by_eV": {"r2SCAN": 1.24}}, {"relaxed_in": "r2SCAN", "place": "the interior of GaN", "sort": "as an interstitial", "height_over_the_boundary_A": -12.5, "neighbours": "1 N at 1.03 Å", "counts_as_the_interface": false, "energy_eV": {"r2SCAN": 2.5, "HSE06": 2.64}, "raises_the_upper_ends_levels_against_the_lowers_by_eV": {"r2SCAN": 1.18}}, {"relaxed_in": "r2SCAN", "place": "the interface", "sort": "as an interstitial", "height_over_the_boundary_A": -2.2, "neighbours": "1 N at 1.03 Å", "counts_as_the_interface": true, "energy_eV": {"r2SCAN": null}, "electron_barrier_shift_eV": {"r2SCAN": null}}, {"relaxed_in": "r2SCAN", "place": "the interface", "sort": "as an interstitial", "height_over_the_boundary_A": -1.7, "neighbours": "1 N at 1.01 Å", "largest_move_of_another_atom_A": 0.7, "counts_as_the_interface": true, "energy_eV": {"r2SCAN": 0.22}, "electron_barrier_shift_eV": {"r2SCAN": -0.02}}, {"relaxed_in": "r2SCAN", "place": "the interface", "sort": "as an interstitial", "height_over_the_boundary_A": 1.2, "neighbours": "4 Pd at 1.84 to 2.01 Å", "counts_as_the_interface": true, "energy_eV": {"r2SCAN": 0.0, "HSE06": 0.0}, "electron_barrier_shift_eV": {"r2SCAN": -0.02, "HSE06": -0.03}}, {"relaxed_in": "r2SCAN", "place": "the interface", "sort": "as an interstitial", "height_over_the_boundary_A": 1.2, "neighbours": "4 Pd at 1.84 to 2.01 Å", "counts_as_the_interface": true, "energy_eV": {"r2SCAN": 0.03, "HSE06": 0.03}, "electron_barrier_shift_eV": {"r2SCAN": -0.02, "HSE06": -0.03}}, {"relaxed_in": "r2SCAN", "place": "the interior of Pd", "sort": "as an interstitial", "height_over_the_boundary_A": 9.8, "neighbours": "4 Pd at 1.77 to 1.78 Å", "counts_as_the_interface": false, "energy_eV": {"r2SCAN": 0.13, "HSE06": 0.09}}, {"relaxed_in": "r2SCAN", "place": "the interior of Pd", "sort": "as an interstitial", "height_over_the_boundary_A": 10.7, "neighbours": "5 Pd at 1.85 to 1.99 Å", "counts_as_the_interface": false, "energy_eV": {"r2SCAN": 0.16}}], "change_in_an_electrons_potential_energy": {"about": "In r²SCAN, with the dopant on that lowest site: the median over the other atoms in slices of 4 Å, against the deep atoms of GaN.", "height_over_the_boundary_A": [-25, -22, -18, -14, -10, -6, -2, 2, 6, 10, 14, 16], "eV": [0.0, 0.0, 0.0, 0.0, 0.0, 0.0, 0.0, 0.03, 0.02, 0.02, 0.02, 0.02]}, "why_null": ["For an energy in sites and a shift in sites: the dopant has a large moment, whose energy couldn't be told from that of the metal's turning magnetic."], "structures": {"about": "Cartesian positions in Å, both relaxed in r²SCAN. The doped one has the lowest site at the interface, and began from PET-MAD's relaxed structure. Atoms count from 1.", "cell": [[-6.3657, 0.0, 0.0], [3.1829, -11.0258, 0.0], [0.0, 0.0, 55.5548]], "boundary_z": 32.58, "held_atoms": [1, 2, 9, 10, 17, 18, 25, 26, 33, 34, 41, 42, 49, 50, 57, 58, 65, 66, 67, 68, 69, 70, 198, 199, 204, 205, 210, 211, 216, 217, 222, 223, 228, 229, 234, 235, 240, 241, 246, 247], "clean": ["Ga -1.651 -8.303 8.101", "N -3.171 -9.187 7.460", "Ga -1.584 -8.268 13.301", "N -1.573 -8.263 10.058", "Ga -3.173 -9.185 10.696", "N -3.174 -9.185 12.648", "N -1.584 -8.268 15.247", "Ga -3.175 -9.187 15.895", "Ga -3.171 -5.426 8.103", "N 1.604 -6.429 7.519", "Ga -3.174 -5.508 13.301", "N -3.172 -5.521 10.059", "Ga 1.606 -6.434 10.714", "N 1.600 -6.429 12.657", "N -3.175 -5.511 15.247", "Ga 1.600 -6.430 15.895", "Ga -4.698 -2.791 8.101", "N 0.012 -3.673 7.520", "Ga -4.763 -2.756 13.301", "N -4.770 -2.750 10.058", "Ga 0.010 -3.662 10.713", "N 0.009 -3.674 12.657", "N -4.766 -2.755 15.247", "Ga 0.008 -3.673 15.895", "Ga 1.675 -8.303 8.100", "N 0.012 -9.180 7.522", "Ga 1.602 -8.268 13.301", "N 1.594 -8.263 10.057", "Ga 0.010 -9.176 10.714", "N 0.009 -9.187 12.657", "N 1.600 -8.268 15.247", "Ga 0.008 -9.186 15.895", "Ga 0.012 -5.518 8.144", "N -1.581 -6.430 7.519", "Ga 0.009 -5.511 13.305", "N 0.010 -5.507 10.061", "Ga -1.585 -6.434 10.714", "N -1.581 -6.429 12.657", "N 0.008 -5.511 15.249", "Ga -1.584 -6.430 15.895", "Ga -1.644 -2.791 8.101", "N -3.171 -3.669 7.463", "Ga -1.584 -2.756 13.301", "N -1.575 -2.750 10.059", "Ga -3.173 -3.673 10.697", "N -3.174 -3.673 12.649", "N -1.584 -2.755 15.247", "Ga -3.175 -3.674 15.895", "Ga 0.012 -11.021 8.145", "N -4.764 -0.917 7.519", "Ga 0.009 -11.024 13.304", "N 0.010 -11.023 10.062", "Ga -4.772 -0.921 10.714", "N -4.764 -0.916 12.657", "N 0.008 -11.024 15.249", "Ga -4.767 -0.917 15.895", "Ga -3.171 -10.947 8.100", "N -1.578 -0.917 7.519", "Ga -3.174 -11.021 13.301", "N -6.355 -0.004 10.058", "Ga -1.573 -0.921 10.714", "N -1.583 -0.916 12.657", "N -3.175 -11.024 15.247", "Ga -1.583 -0.917 15.895", "H 1.619 -6.418 6.500", "H 0.011 -3.691 6.502", "H 0.011 -9.200 6.503", "H -1.595 -6.419 6.500", "H -4.747 -0.907 6.501", "H -1.595 -0.907 6.501", "Ga -1.585 -8.269 18.488", "N -3.176 -9.187 17.840", "Ga -1.587 -8.270 23.672", "N -1.586 -8.269 20.433", "Ga -3.178 -9.188 21.081", "N -3.179 -9.189 23.026", "Ga -3.176 -5.512 18.488", "N 1.598 -6.431 17.840", "Ga -3.178 -5.513 23.673", "N -3.178 -5.513 20.433", "Ga 1.597 -6.432 21.081", "N 1.596 -6.432 23.026", "Ga -4.768 -2.756 18.488", "N 0.007 -3.674 17.840", "Ga -4.770 -2.757 23.674", "N -4.769 -2.756 20.433", "Ga 0.006 -3.675 21.081", "N 0.004 -3.676 23.026", "Ga 1.598 -8.268 18.488", "N 0.007 -9.187 17.840", "Ga 1.595 -8.270 23.674", "N 1.597 -8.269 20.433", "Ga 0.006 -9.188 21.080", "N 0.005 -9.188 23.025", "Ga 0.007 -5.512 18.487", "N -1.585 -6.431 17.840", "Ga 0.004 -5.513 23.673", "N 0.006 -5.513 20.433", "Ga -1.586 -6.431 21.080", "N -1.587 -6.432 23.025", "Ga -1.585 -2.756 18.488", "N -3.176 -3.674 17.841", "Ga -1.588 -2.757 23.672", "N -1.586 -2.756 20.433", "Ga -3.178 -3.675 21.080", "N -3.179 -3.676 23.026", "Ga 0.007 -11.025 18.487", "N -4.768 -0.918 17.840", "Ga 0.004 -11.026 23.672", "N 0.005 -11.026 20.433", "Ga -4.769 -0.919 21.080", "N -4.770 -0.919 23.026", "Ga -3.176 -11.025 18.488", "N -1.585 -0.918 17.840", "Ga -3.179 -11.026 23.675", "N -3.177 -11.025 20.433", "Ga -1.586 -0.919 21.080", "N -1.587 -0.919 23.026", "Ga -1.583 -8.270 28.875", "N -1.588 -8.270 25.616", "Ga -3.177 -9.188 26.267", "N -3.176 -9.187 28.213", "N -1.572 -8.263 30.833", "Ga -3.195 -9.195 31.464", "Ga -3.177 -5.516 28.865", "N -3.179 -5.514 25.618", "Ga 1.595 -6.431 26.265", "N 1.595 -6.431 28.211", "N -3.171 -5.505 30.819", "Ga 1.585 -6.441 31.477", "Ga -4.774 -2.761 28.853", "N -4.771 -2.758 25.620", "Ga 0.001 -3.675 26.265", "N -0.002 -3.675 28.210", "N -4.773 -2.749 30.799", "Ga 0.002 -3.680 31.515", "Ga 1.589 -8.273 28.848", "N 1.594 -8.271 25.621", "Ga 0.001 -9.191 26.266", "N -0.002 -9.193 28.211", "N 1.596 -8.271 30.784", "Ga 0.023 -9.182 31.583", "Ga -0.002 -5.514 28.856", "N 0.002 -5.514 25.619", "Ga -1.589 -6.435 26.267", "N -1.591 -6.437 28.213", "N 0.009 -5.517 30.797", "Ga -1.576 -6.430 31.560", "Ga -1.590 -2.755 28.868", "N -1.590 -2.757 25.617", "Ga -3.179 -3.677 26.268", "N -3.179 -3.679 28.215", "N -1.579 -2.757 30.817", "Ga -3.187 -3.674 31.514", "Ga 0.005 -11.024 28.876", "N 0.003 -11.026 25.616", "Ga -4.769 -0.919 26.267", "N -4.767 -0.919 28.214", "N 0.017 -11.022 30.832", "Ga -4.788 -0.921 31.478", "Ga -6.368 -0.005 28.847", "N -3.180 -11.027 25.621", "Ga -1.591 -0.920 26.265", "N -1.595 -0.921 28.210", "N -3.184 -11.022 30.786", "Ga -1.578 -0.914 31.561", "Pd 1.801 -9.853 33.587", "Pd -2.600 -10.452 35.563", "Pd -3.825 -0.038 37.519", "Pd -2.052 -8.637 33.638", "Pd -0.114 -9.221 35.594", "Pd 1.839 -9.832 37.515", "Pd 0.381 -7.385 33.591", "Pd -4.011 -8.010 35.554", "Pd -2.058 -8.615 37.516", "Pd 0.058 -1.286 33.605", "Pd -4.365 -1.871 35.570", "Pd -2.408 -2.487 37.518", "Pd -3.832 -0.032 33.640", "Pd -1.880 -0.648 35.591", "Pd 0.071 -1.260 37.513", "Pd -4.871 -3.747 33.615", "Pd -2.947 -4.319 35.577", "Pd -0.991 -4.935 37.515", "Pd -2.424 -2.462 33.631", "Pd -0.463 -3.106 35.576", "Pd -4.882 -3.715 37.511", "Pd -3.452 -6.202 33.625", "Pd -1.529 -6.770 35.588", "Pd 0.424 -7.382 37.515", "Pd -1.019 -4.915 33.615", "Pd 0.950 -5.563 35.559", "Pd -3.471 -6.166 37.511", "Pd -1.874 -0.652 39.434", "Pd 0.071 -1.266 41.363", "Pd -4.347 -1.881 43.294", "Pd -2.399 -2.497 45.216", "Pd -0.452 -3.114 47.128", "Pd -4.872 -3.726 49.055", "Pd -2.584 -10.451 39.438", "Pd -3.818 -0.041 41.363", "Pd -1.871 -0.657 43.293", "Pd 0.076 -1.272 45.216", "Pd -4.342 -1.889 47.128", "Pd -2.397 -2.501 49.055", "Pd -0.107 -9.225 39.434", "Pd 1.839 -9.841 41.363", "Pd -2.579 -10.457 43.294", "Pd -3.813 -0.047 45.216", "Pd -1.866 -0.663 47.128", "Pd 0.079 -1.276 49.055", "Pd -0.458 -3.104 39.434", "Pd -4.880 -3.716 41.364", "Pd -2.933 -4.331 43.294", "Pd -0.985 -4.948 45.216", "Pd 0.963 -5.564 47.128", "Pd -3.458 -6.176 49.055", "Pd -4.353 -1.876 39.437", "Pd -2.403 -2.492 41.363", "Pd -0.456 -3.107 43.293", "Pd -4.875 -3.722 45.216", "Pd -2.927 -4.339 47.128", "Pd -0.982 -4.951 49.055", "Pd 0.956 -5.554 39.437", "Pd -3.465 -6.166 41.364", "Pd -1.518 -6.781 43.294", "Pd 0.430 -7.398 45.216", "Pd -3.988 -8.014 47.128", "Pd -2.043 -8.627 49.055", "Pd -2.939 -4.325 39.434", "Pd -0.990 -4.941 41.363", "Pd 0.958 -5.557 43.294", "Pd -3.460 -6.173 45.217", "Pd -1.513 -6.789 47.128", "Pd 0.433 -7.402 49.055", "Pd -3.997 -8.002 39.439", "Pd -2.049 -8.616 41.364", "Pd -0.103 -9.232 43.293", "Pd 1.844 -9.848 45.216", "Pd -2.574 -10.464 47.128", "Pd -3.811 -0.051 49.055", "Pd -1.524 -6.774 39.433", "Pd 0.425 -7.391 41.363", "Pd -3.993 -8.007 43.294", "Pd -2.045 -8.623 45.217", "Pd -0.098 -9.239 47.128", "Pd 1.847 -9.852 49.055"], "doped": ["Ga -1.651 -8.303 8.055", "N -3.171 -9.187 7.415", "Ga -1.582 -8.268 13.257", "N -1.572 -8.262 10.013", "Ga -3.171 -9.184 10.651", "N -3.172 -9.185 12.604", "N -1.581 -8.267 15.203", "Ga -3.172 -9.186 15.851", "Ga -3.171 -5.426 8.057", "N 1.604 -6.429 7.473", "Ga -3.172 -5.508 13.257", "N -3.171 -5.521 10.014", "Ga 1.607 -6.434 10.669", "N 1.601 -6.429 12.612", "N -3.172 -5.510 15.203", "Ga 1.602 -6.429 15.851", "Ga -4.698 -2.791 8.055", "N 0.012 -3.673 7.475", "Ga -4.762 -2.755 13.257", "N -4.769 -2.750 10.013", "Ga 0.011 -3.661 10.668", "N 0.011 -3.673 12.612", "N -4.764 -2.754 15.203", "Ga 0.010 -3.673 15.851", "Ga 1.675 -8.303 8.055", "N 0.012 -9.180 7.476", "Ga 1.604 -8.268 13.257", "N 1.595 -8.262 10.013", "Ga 0.011 -9.175 10.669", "N 0.011 -9.187 12.612", "N 1.602 -8.267 15.203", "Ga 0.011 -9.185 15.851", "Ga 0.012 -5.518 8.098", "N -1.581 -6.430 7.473", "Ga 0.011 -5.510 13.260", "N 0.011 -5.507 10.016", "Ga -1.584 -6.434 10.669", "N -1.579 -6.428 12.612", "N 0.011 -5.511 15.205", "Ga -1.581 -6.429 15.851", "Ga -1.644 -2.791 8.056", "N -3.171 -3.669 7.418", "Ga -1.582 -2.755 13.257", "N -1.574 -2.750 10.013", "Ga -3.172 -3.673 10.652", "N -3.172 -3.672 12.604", "N -1.581 -2.754 15.203", "Ga -3.172 -3.673 15.851", "Ga 0.012 -11.021 8.100", "N -4.764 -0.917 7.474", "Ga 0.011 -11.023 13.260", "N 0.011 -11.023 10.017", "Ga -4.771 -0.921 10.669", "N -4.763 -0.916 12.612", "N 0.011 -11.023 15.205", "Ga -4.764 -0.917 15.851", "Ga -3.171 -10.947 8.055", "N -1.578 -0.917 7.474", "Ga -3.172 -11.021 13.257", "N -6.354 -0.004 10.013", "Ga -1.572 -0.921 10.669", "N -1.581 -0.916 12.612", "N -3.172 -11.023 15.203", "Ga -1.581 -0.917 15.851", "H 1.619 -6.418 6.454", "H 0.011 -3.691 6.456", "H 0.011 -9.200 6.457", "H -1.595 -6.419 6.455", "H -4.747 -0.907 6.455", "H -1.595 -0.907 6.455", "Ga -1.581 -8.267 18.445", "N -3.173 -9.186 17.797", "Ga -1.583 -8.267 23.630", "N -1.582 -8.267 20.390", "Ga -3.174 -9.186 21.038", "N -3.174 -9.186 22.984", "Ga -3.173 -5.511 18.445", "N 1.602 -6.430 17.797", "Ga -3.174 -5.510 23.631", "N -3.174 -5.511 20.390", "Ga 1.601 -6.430 21.038", "N 1.600 -6.430 22.984", "Ga -4.764 -2.754 18.444", "N 0.010 -3.673 17.797", "Ga -4.765 -2.754 23.633", "N -4.765 -2.754 20.390", "Ga 0.010 -3.673 21.038", "N 0.009 -3.673 22.984", "Ga 1.602 -8.267 18.445", "N 0.010 -9.186 17.797", "Ga 1.600 -8.267 23.633", "N 1.601 -8.267 20.390", "Ga 0.010 -9.186 21.038", "N 0.009 -9.186 22.984", "Ga 0.010 -5.511 18.444", "N -1.582 -6.430 17.797", "Ga 0.008 -5.511 23.631", "N 0.010 -5.511 20.390", "Ga -1.582 -6.429 21.037", "N -1.583 -6.429 22.983", "Ga -1.581 -2.754 18.445", "N -3.173 -3.673 17.797", "Ga -1.583 -2.754 23.631", "N -1.582 -2.754 20.391", "Ga -3.174 -3.673 21.038", "N -3.174 -3.673 22.984", "Ga 0.010 -11.024 18.444", "N -4.764 -0.917 17.797", "Ga 0.009 -11.024 23.630", "N 0.009 -11.024 20.390", "Ga -4.765 -0.917 21.038", "N -4.766 -0.917 22.984", "Ga -3.173 -11.024 18.444", "N -1.581 -0.917 17.797", "Ga -3.174 -11.024 23.633", "N -3.173 -11.024 20.390", "Ga -1.582 -0.917 21.038", "N -1.582 -0.916 22.984", "Ga -1.576 -8.263 28.832", "N -1.583 -8.266 25.575", "Ga -3.172 -9.184 26.226", "N -3.170 -9.182 28.173", "N -1.564 -8.256 30.792", "Ga -3.194 -9.176 31.401", "Ga -3.172 -5.511 28.826", "N -3.173 -5.510 25.576", "Ga 1.600 -6.426 26.223", "N 1.600 -6.423 28.168", "N -3.166 -5.498 30.778", "Ga 1.591 -6.430 31.447", "Ga -4.768 -2.759 28.810", "N -4.766 -2.754 25.580", "Ga 0.006 -3.672 26.224", "N 0.003 -3.671 28.169", "N -4.768 -2.749 30.755", "Ga 0.007 -3.673 31.488", "Ga 1.593 -8.264 28.802", "N 1.600 -8.267 25.579", "Ga 0.006 -9.187 26.223", "N 0.004 -9.187 28.169", "N 1.599 -8.258 30.737", "Ga 0.035 -9.171 31.546", "Ga 0.004 -5.508 28.820", "N 0.007 -5.510 25.577", "Ga -1.584 -6.430 26.226", "N -1.585 -6.431 28.173", "N 0.014 -5.509 30.761", "Ga -1.572 -6.421 31.524", "Ga -1.584 -2.750 28.831", "N -1.584 -2.753 25.576", "Ga -3.173 -3.673 26.227", "N -3.172 -3.674 28.174", "N -1.573 -2.749 30.780", "Ga -3.182 -3.669 31.476", "Ga 0.012 -11.018 28.834", "N 0.008 -11.023 25.575", "Ga -4.764 -0.915 26.228", "N -4.762 -0.914 28.176", "N 0.023 -11.012 30.792", "Ga -4.778 -0.923 31.417", "Ga -6.363 0.000 28.810", "N -3.175 -11.024 25.581", "Ga -1.586 -0.917 26.225", "N -1.589 -0.916 28.172", "N -3.177 -11.014 30.753", "Ga -1.575 -0.910 31.531", "Pd 1.814 -9.867 33.546", "Pd -2.590 -10.477 35.563", "Pd -3.806 -0.062 37.505", "Pd -2.030 -8.642 33.588", "Pd -0.080 -9.239 35.576", "Pd 1.858 -9.854 37.502", "Pd 0.414 -7.401 33.564", "Pd -3.990 -8.022 35.543", "Pd -2.034 -8.632 37.507", "Pd 0.069 -1.333 33.566", "Pd -4.341 -1.915 35.562", "Pd -2.387 -2.517 37.510", "Pd -3.792 -0.087 33.600", "Pd -1.871 -0.682 35.573", "Pd 0.088 -1.289 37.507", "Pd -4.850 -3.778 33.585", "Pd -2.922 -4.351 35.562", "Pd -0.971 -4.962 37.510", "Pd -2.398 -2.511 33.609", "Pd -0.440 -3.136 35.562", "Pd -4.863 -3.742 37.506", "Pd -3.428 -6.220 33.596", "Pd -1.506 -6.797 35.565", "Pd 0.444 -7.401 37.506", "Pd -0.990 -4.945 33.591", "Pd 0.973 -5.585 35.544", "Pd -3.448 -6.187 37.505", "Pd -1.856 -0.671 39.424", "Pd 0.085 -1.280 41.356", "Pd -4.338 -1.890 43.290", "Pd -2.395 -2.502 45.214", "Pd -0.452 -3.114 47.128", "Pd -4.872 -3.726 49.055", "Pd -2.566 -10.471 39.428", "Pd -3.803 -0.057 41.355", "Pd -1.862 -0.666 43.288", "Pd 0.080 -1.277 45.215", "Pd -4.342 -1.889 47.128", "Pd -2.397 -2.501 49.055", "Pd -0.091 -9.245 39.424", "Pd 1.853 -9.857 41.356", "Pd -2.569 -10.468 43.288", "Pd -3.810 -0.052 45.215", "Pd -1.866 -0.663 47.128", "Pd 0.079 -1.276 49.055", "Pd -0.442 -3.125 39.434", "Pd -4.866 -3.731 41.360", "Pd -2.924 -4.341 43.291", "Pd -0.981 -4.953 45.213", "Pd 0.963 -5.564 47.128", "Pd -3.458 -6.176 49.055", "Pd -4.335 -1.896 39.429", "Pd -2.390 -2.506 41.358", "Pd -0.447 -3.116 43.289", "Pd -4.871 -3.727 45.214", "Pd -2.927 -4.339 47.128", "Pd -0.982 -4.951 49.055", "Pd 0.973 -5.574 39.434", "Pd -3.452 -6.182 41.361", "Pd -1.510 -6.794 43.290", "Pd 0.433 -7.404 45.214", "Pd -3.988 -8.014 47.128", "Pd -2.043 -8.627 49.055", "Pd -2.921 -4.346 39.431", "Pd -0.976 -4.957 41.362", "Pd 0.967 -5.568 43.290", "Pd -3.456 -6.178 45.214", "Pd -1.513 -6.789 47.128", "Pd 0.433 -7.402 49.055", "Pd -3.979 -8.022 39.431", "Pd -2.037 -8.633 41.357", "Pd -0.094 -9.245 43.289", "Pd 1.849 -9.854 45.215", "Pd -2.573 -10.464 47.128", "Pd -3.811 -0.051 49.055", "Pd -1.505 -6.793 39.433", "Pd 0.438 -7.409 41.360", "Pd -3.985 -8.019 43.291", "Pd -2.041 -8.629 45.215", "Pd -0.098 -9.239 47.128", "Pd 1.847 -9.852 49.055", "H -2.339 -10.510 33.720"]}, "notes_on_the_results": {"warnings": ["The clean cell has a built-in field, so its band edges are followed to the boundary, and in r²SCAN its barriers change by 0.03 eV for each Å by which that is placed differently.", "In r²SCAN the segregation energy from GaN changes by +0.33 eV at the lower density, so the main value isn't a lone dopant's."]}, "run_times": ["r²SCAN relaxation in our DFT code, 36 runs (247 to 248 atoms): 656 to 8,416 s each on 16 vCPUs (AMD EPYC).", "search of the dopant's sites with the learned potential PET-MAD (247 atoms): 1,694 s on 16 vCPUs (AMD EPYC).", "r²SCAN relaxation in our DFT code, 8 runs (248 atoms): 372 to 2,488 s each on 32 vCPUs (AMD EPYC).", "run in our DFT code that needed a larger machine (248 atoms): 1,618 s on 32 vCPUs (AMD EPYC).", "r²SCAN relaxation in our DFT code, 5 runs (248 to 495 atoms): 447 to 2,738 s each on 60 vCPUs (AMD EPYC, Intel Xeon).", "run in our DFT code that needed a larger machine (248 atoms): 574 s on 16 vCPUs (AMD EPYC).", "r²SCAN single point in our DFT code, 11 runs (247 to 248 atoms): 723 to 1,104 s each on 32 vCPUs (AMD EPYC, Intel Xeon).", "HSE06 single point in our DFT code, 10 runs (247 to 248 atoms): 340 to 741 s each on 60 vCPUs (AMD EPYC, Intel Xeon).", "r²SCAN single point in our DFT code, 10 runs (247 to 248 atoms): 247 to 447 s each on 16 vCPUs (AMD EPYC).", "r²SCAN single point in our DFT code, 4 runs (494 to 495 atoms): 598 to 1,641 s each on 60 vCPUs (AMD EPYC, Intel Xeon).", "r²SCAN band edges of a bulk crystal in our DFT code, 2 runs (4 atoms): 7 to 9 s each on 16 vCPUs (AMD EPYC).", "HSE06 band edges of a bulk crystal in our DFT code (4 atoms): 11 s on 16 vCPUs (AMD EPYC)."]}